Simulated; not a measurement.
{"formula": "InIrSe3", "space_group": "R-3", "property": "dielectric response", "method": {"name": "r²SCAN perturbation theory for the field, and r²SCAN+rVV10 finite displacements for the vibrations, at 0 K", "program": "dft"}, "notes": ["In our tests on crystals that have gaps under 1.5 eV and no Pb or Bi, the electronic permittivity was up to 40% off.", "The indices and the reflectance, at normal incidence, hold well below the gap and above the vibrations, and the polarisability is by Clausius and Mossotti's relation. A single permittivity is a mean over directions, and the single index and the reflectance follow from the mean electronic permittivity. The principal indices are listed lowest first, and the birefringence is their spread.", "Tensors have x along a and y in the plane of a and b, and a Born tensor is that of the atom at its site's listed position, with a row for each direction of the field. An element's sites are numbered in the structure's order.", "The listed frequencies are harmonic, at Γ and transverse, with each degenerate set given once. Stability away from Γ wasn't calculated.", "The values leave out spin–orbit coupling."], "caution": "Some of these results are doubtful; see the notes after them.", "structure": {"cell": {"a": 6.573, "c": 19.561}, "sites": [["In", "3a", 0, 0, 0], ["In", "3b", 0, 0, 0.5], ["Ir", "6c", 0, 0, 0.1743], ["Se", "18f", 0.0161, 0.3159, 0.9021]], "relaxed_in": "r²SCAN+rVV10", "starting_structure": "a calculated one from the Alexandria database"}, "values": {"static_permittivity": 22.1, "electronic_permittivity": 13.8, "ionic_permittivity": 8.4, "refractive_index": 3.71, "principal_refractive_indices": [3.494, 3.811, 3.811], "birefringence": 0.317, "reflectance_below_the_gap": 0.331, "electronic_polarisability_Å3_per_formula_unit": 23.6, "static_permittivity_tensor": [[21.4, 0, 0], [0, 21.4, 0], [0, 0, 23.6]], "electronic_permittivity_tensor": [[14.5, 0, 0], [0, 14.5, 0], [0, 0, 12.2]], "born_charges_e": [{"site": "In1", "mean": 4.12, "tensor": [[2.82, 0.41, 0], [-0.41, 2.82, 0], [0, 0, 6.71]]}, {"site": "In2", "mean": 3.99, "tensor": [[4.87, 1.0, 0], [-1.0, 4.87, 0], [0, 0, 2.23]]}, {"site": "Ir", "mean": -1.28, "tensor": [[-0.49, -0.32, 0], [0.32, -0.49, 0], [0, 0, -2.85]]}, {"site": "Se", "mean": -0.92, "tensor": [[-1.03, 0.36, -0.34], [0.62, -1.21, 0.46], [-0.7, 0.6, -0.54]]}], "infrared_active_frequencies_cm-1": [53, 60, 125, 127, 172, 174, 206, 216, 223, 227], "permittivity_that_each_adds": [2.43, 2.96, 0.74, 0.92, 0.38, 0.25, 0.12, 0.16, 0.31, 0.12], "other_optical_frequencies_cm-1": [108, 141, 159, 185, 186, 198, 201, 214], "highest_polar_longitudinal_frequency_cm-1": 232}, "ground_state": {"method": "r²SCAN+rVV10", "program": "dft", "energy_above_hull_meV_per_atom": 63, "magnetic_order": "none"}, "notes_on_the_results": {"notes": ["The least direct gap is only 0.81 eV in r²SCAN+rVV10, whose gaps are usually too narrow, so the electronic permittivity and the figures that grow with it may be too large. In our tests r²SCAN's ε∞ was 7% above measurement in GaAs, but 29% in Cu₂O, whose band edge has d states.", "Of the 8.40 that the ions add to the mean permittivity, 2.96 comes from the vibration at 60 cm⁻¹ (kinetic energy 76% In and 16% Se), 2.43 from that at 53 cm⁻¹ (58% In, 30% Se and 12% Ir) and 0.92 from that at 127 cm⁻¹ (68% In and 27% Se). The polar vibrations' mean frequency, weighted by what each adds and taken over inverse squares, is 67 cm⁻¹.", "The lowest optical vibration's kinetic energy is 58% In, 30% Se and 12% Ir, and the highest one's 79% Se and 13% Ir.", "The structure's symmetry forbids piezoelectricity.", "The remaining notes are on the crystal's structure and ground state.", "In r²SCAN+rVV10, a gap as narrow as this crystal's is often half the real one, or less."], "on_the_method": {"known_error": "In our tests against measurements, in r²SCAN, electronic permittivities over 5, in transition metals' compounds, were typically 16% too high (12 crystals), and static ones from 20 to 40 were 16% off (20, mostly measured at room temperature)."}}, "run_times": {"this_property": ["r²SCAN+rVV10 finite-difference Γ-point phonons with their ground state (10 atoms, 100 k-points): 2.3 min on 16 vCPUs (Intel Xeon).", "r²SCAN DFPT permittivity and Born charges with their ground state (10 atoms, 100 k-points, 8×8×8 k-mesh for the density and further k-points of its own for the field's response): 3.4 min on 16 vCPUs (Intel Xeon).", "Together these used 91 vCPU-minutes."]}}